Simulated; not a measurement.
{"formula": "Y2CuO4", "space_group": "Cmce", "property": "relaxed structure and formation energy", "method": {"name": "r²SCAN", "program": "dft", "known_error": "On oxides and halides in our tests, it missed measured formation enthalpies by 0.07 eV per atom and volumes by 1% on average. Its competing phases and elements may have used one too. Put on one zero, their energies agreed within 0.13 meV per atom in nine of ten, but about one magnetic run in fifty ended in another state."}, "notes": ["A learned potential took the relaxation's first steps, and DFT finished it. No distortion of lower symmetry was looked for, except any that an order of spins or orbitals brings, so the crystal may be unstable against one.", "The hull is built from a list of measured and predicted phases of these elements, in the same method. Most of those were relaxed by a learned potential and then loosely by DFT, which in a few left the potential's cell as it was.", "In our tests the cohesive energies of 22 transition metals missed by 0.4 eV per atom on average, and a compound carries its elements' errors in proportion.", "A label such as O1 counts that element's sites, in the structure's order.", "The formation energy is relative to hcp Y (ferromagnetic in r²SCAN, unlike the real metal; the moments lower it by about 40 meV per atom), fcc Cu and O₂ molecules.", "The relaxed crystal is itself among the listed phases, one from the Materials Project.", "r²SCAN can choose the wrong magnetic order, or give one to a crystal that really has none."], "caution": "Some of these results are doubtful; see the notes after them.", "values": {"formation_energy_eV_per_atom": -2.966, "energy_above_hull_meV_per_atom": 19, "cohesive_energy_eV_per_atom": 6.32, "band_gap_eV": 0.72, "gap_is_direct": false, "least_direct_gap_eV": 1.25, "density_g_per_cm3": 5.8, "volume_Å3_per_atom": 12.49, "magnetic_order": "antiferromagnetic", "kind_of_order_is_decided_in_this_method": true, "net_moment_μB_per_formula_unit": 0.0, "dimensions_of_bonding": 3, "is_polar": false, "nearest_neighbours_Å": {"Cu–O": 1.95, "Y–O": 2.21}, "neighbours": {"Y": "8 O (6 at 2.21 to 2.40 and 2 at 2.90 Å) [distorted YO₈ cube]", "Cu": "4 O (2 at 1.95 and 2 at 1.96 Å) [CuO₄ square]", "O1": "4 Y (2 at 2.21 and 2 at 2.27 Å)", "O2": "2 Cu at 1.95 and 1.96 Å (160° apart) and 4 Y (2 at 2.40 and 2 at 2.90 Å)"}, "shortest_distances_of_other_pairs_Å": {"Y–Cu": 3.27, "Y–Y": 3.55, "Cu–Cu": 3.86}, "lowest_mixture_of_other_formulas": [{"formula": "Y2O3", "space_group": "Ia-3", "share_of_atoms": 0.714, "formation_energy_eV_per_atom": -3.871, "structure_is_from": "the Materials Project"}, {"formula": "CuO", "space_group": "C2/c", "share_of_atoms": 0.286, "formation_energy_eV_per_atom": -0.771, "structure_is_from": "the Materials Project"}], "energy_above_that_mixture_meV_per_atom": 19}, "structure": {"cell": {"a": 11.765, "b": 5.454, "c": 5.451}, "sites": [["Y", "8d", 0.3467, 0, 0], ["Cu", "4a", 0, 0, 0], ["O", "8e", 0.25, 0.2416, 0.25], ["O", "8f", 0, 0.2058, 0.7064]], "relaxed_in": "r²SCAN", "before_relaxation": {"source": "a calculated one from the Materials Project", "space_group": "Cmce", "cell": {"a": 11.914, "b": 5.513, "c": 5.51}, "sites": [["Y", "8d", 0.3458, 0, 0], ["Cu", "4a", 0, 0, 0], ["O", "8e", 0.25, 0.2416, 0.25], ["O", "8f", 0, 0.2047, 0.7053]]}}, "notes_on_the_results": {"notes": ["In a separate calculation of its elastic constants at 0 K, a strain lowered the structure's energy, so it came out mechanically unstable. These values are for it undistorted.", "An estimate puts this formula's other structure higher. It rests on a stored DFT result in the DFT code's r²SCAN+rVV10, shifted by a fit to the scale of the DFT code's r²SCAN. Only the shift depends on a structure that a learned potential relaxed. The nearest is in space group I4/mmm, and is estimated to lie about 10 meV per atom higher.", "The band gap is indirect, from the zone-boundary point k = (1, 0, 0.5) to the zone-boundary point k = (0.5, 0.5, 0.5). The least direct gap lies at the zone-boundary point k = (0.5, 0.5, 0.5). Here k is in the reciprocal axes of the conventional cell.", "Without a U, the gap in r²SCAN of a compound with moments on an open d shell can be several times too narrow."]}, "run_times": {"relaxation_and_ground_state": ["r²SCAN single point, 6 runs (14 atoms): from 12 s (144 k-points, light settings) to 32 s (192 k-points, spin-polarised, light settings) on 4 vCPUs (AMD EPYC), summing to 2.1 min.", "r²SCAN single point, 9 runs (spin-polarised): from 8 s (14 atoms, 144 k-points, light settings) to 30 s (28 atoms, 96 k-points, light settings) on 16 vCPUs (AMD EPYC), summing to 2.9 min.", "r²SCAN relaxation, 3 runs (14 atoms, spin-polarised): from 16 s (120 k-points, 6 steps) to 24 s (256 k-points, 5 steps) on 16 vCPUs (AMD EPYC), summing to 62 s.", "r²SCAN single point with band energies, 2 runs (14 atoms, 200 k-points, spin-polarised): 17 s (bands at 55 k-points) and 19 s (bands at 201 k-points) on 16 vCPUs (AMD EPYC).", "Together these used 81 vCPU-minutes."]}}